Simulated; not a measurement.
{"fragment": "Hf(CH3O)(MeCp)2(NH3)", "formula": "HfC13H20NO", "abbreviations": {"MeCp": "methylcyclopentadienyl, C6H7"}, "face": "HfN(100)", "about": "Part of a network of reactions for the thermal atomic layer deposition of HfN on itself. The slab was cut from the crystal at rev-vdW-DF2's lattice (a = 4.529 Å), and is 6.9 Å thick, with its lowest 50% of atoms held and Hf and N outermost. In rev-vdW-DF2 it had the lowest surface energy of 6 endings with the film's own formula, of 6 low-index faces that aren't polar, each in its smallest cell. In rev-vdW-DF2's tests of this slab with Cl, CO and an adatom, a finer k-mesh than the energies' moved an energy of adsorption by up to 0.02 eV (1.1%), a wider cell (where the site was the same) by 0.01 eV (0.6%), and more held layers by 0.07 eV (3.0%), where the percentages are of those energies' mean size. Its low work function can bring the program's warning of density in the vacuum, but 7.5 Å more vacuum moved the energies of NH₃, NH₂ and Br by at most 0.001 eV (0.1% of their binding). Vibrations are taken on a rigid slab, so by the reduced mass the stretch of a bond to one of its N, other than H's, can be a quarter or more too low.", "method": "Plane-wave PAW DFT. rev-vdW-DF2 made the structures and vibrations, from starts that learned potentials proposed, and r²SCAN+rVV10, optB88-vdW and RPBE are single points on those structures. optB88-vdW is close kin to rev-vdW-DF2, so their agreement shows little, and RPBE has no dispersion, so it binds large fragments too weakly. A star marks what is adsorbed. Each fragment is alone in its cell on a clean face, where a film that grows is crowded and rough. Energies are electronic, with no zero-point energy unless they say so. The slab is Hf60N60, with its lowest 60 atoms held, in a cell of 1.54 nm² by 27.5 Å, with a dipole correction. Its k-mesh is 2×2 shifted for structures and 3×3 shifted for energies, which are extrapolated from a Gaussian smearing of 0.2 eV. Each energy had a search for lower electronic states. rev-vdW-DF2's also tested for a magnet, and the other methods have spin only where it found one. Free molecules and solids were relaxed in rev-vdW-DF2 too, in cells and meshes of their own, and each method has one cutoff for them and the slab. Atoms count as bonded within 1.22 times the sum of their covalent radii plus 0.1 Å, and hollows of different stacking aren't told apart. Wavenumbers are with the slab held still, so by the reduced mass the stretch of a bond to one of its atoms is too low, by up to about half where that atom is much the lighter.", "search": "The learned potential PET-MAD relaxed 112 starts, which were made by docking it at random sites. It then tried 96 changes to the lowest. Another learned potential relaxed 144 more starts. DFT relaxed 4 of the proposed structures.", "known_errors": ["Against 9 binding energies of H, O and small molecules on Ru, Rh and Ir, derived from measurements, the mean absolute error was 0.33 eV (29% of the mean size) in rev-vdW-DF2, 0.49 (43%) in r²SCAN+rVV10, 0.33 (29%) in optB88-vdW and 0.29 (25%) in RPBE. In rev-vdW-DF2, all of them were too strong. RPBE's error is mostly that of NH₃ and two alkanes, which it binds too weakly or not at all. In rev-vdW-DF2, 7 differences between them of over 0.2 eV (0.61 on average) were 25% off, and 100% had the right sign. So rev-vdW-DF2 missed our pass mark (0.2 eV and 25%, with differences under 50% off and 85% right in sign). Trends between faces are barely tested. No measured case had a halogen, a precursor or a large ligand, or was on Mo or a compound.", "In all 26 whole reactions that were checked against tabulated enthalpies (of metal halides, carbonyls and RuO₄), all four methods put the way from the gaseous precursor to the film too far uphill, by a mean 1.6 to 1.9 eV a molecule (47% to 57% of the mean size). Their spread doesn't show this error, and how it's shared among the steps is unknown.", "A random 75 early fragments were searched again, about three times as hard and from another seed. In rev-vdW-DF2 that found a state over 0.1 eV lower (3% of a mean formation energy) in 6 of them, by at most 0.8 eV. The larger ones among them had had about 50 to 65 starts on PET-MAD, where later ones have 112."], "first_starts_that_became_something_else_on_PET-MAD": {"Hf(CH3O)(MeCp)2* + NH3*": 10, "HfH(cyclo[C(CH3)CHCCHCH])(CH3O)(MeCp)(NH3)*": 2, "Hf(CH3OCHC(CH3)CHCHCH)(MeCp)* + NH3*": 1, "Hf(CH3CCHCHCHCH)(CH3O)(MeCp)(NH3)*": 1, "others": 1}, "formation_energy_eV": {"reaction": "Hf(solid) + 13 CH4(g) + H2O(g) + NH3(g) → Hf(CH3O)(MeCp)2(NH3)* + 18.5 H2(g)", "rev-vdW-DF2": 8.52, "r²SCAN+rVV10": 9.49, "optB88-vdW": 8.05, "RPBE": 13.76, "range": "5.71 eV, 57% of their mean size (1.44 eV without RPBE)", "signs": "agree"}, "in_rev-vdW-DF2": {"bonded": "Hf to 4 Hf and 1 N; C to 1 Hf (×2); O to 1 Hf; N to 1 Hf", "bonds_to_the_slab_Å": {"Hf1–N(s)": [2.26], "Hf1–Hf(s)": [3.23, 3.25, 3.27, 3.32], "C7–Hf(s)": [2.71], "C22–Hf(s)": [2.6], "O32–Hf(s)": [2.16], "N33–Hf(s)": [2.65]}, "own_bonds_Å": {"Hf1–C6": 2.61, "C2–C6": 1.49, "Hf1–C7": 2.49, "C6–C7": 1.44, "Hf1–C9": 2.48, "C7–C9": 1.44, "Hf1–C11": 2.51, "C9–C11": 1.41, "Hf1–C13": 2.59, "C6–C13": 1.41, "C11–C13": 1.43, "C15–C19": 1.5, "C19–C20": 1.41, "Hf1–C22": 2.73, "C20–C22": 1.45, "Hf1–C24": 2.44, "C22–C24": 1.47, "C19–C26": 1.41, "C24–C26": 1.44, "Hf1–O32": 2.15, "C28–O32": 1.42, "Hf1–N33": 2.48}, "bader_charge_e": -0.5, "bader_charges_e": {"Hf1": 1.86, "C2": 0.03, "C6": -0.08, "C7": -0.33, "C9": -0.18, "C11": -0.15, "C13": -0.13, "C15": 0.03, "C19": -0.03, "C20": -0.14, "C22": -0.36, "C24": -0.25, "C26": -0.11, "C28": 0.5, "O32": -1.22, "N33": -1.21}, "work_function_eV": {"clean": 2.87, "with_it": 2.66}, "d_band_centre_of_the_bonded_atoms_when_clean_eV": 1.44, "largest_move_of_a_slab_atom_Å": 0.14, "wavenumbers_cm-1": "48 52 58 72 82 89 109 113 121 123 131 137 153 162 167 184 206 208 219 235 237 247 274 280 305 328 333 337 338 342 412 518 583 585 598 603 623 629 637 650 669 723 755 763 792 826 834 850 868 928 932 945 964 969 983 989 1016 1019 1025 1032 1044 1061 1127 1149 1164 1196 1199 1207 1220 1269 1315 1333 1351 1361 1363 1375 1386 1412 1421 1428 1433 1439 1443 1443 1477 1477 1529 1564 2875 2908 2917 2926 2936 2937 2959 2961 2963 3002 3014 3023 3025 3071 3089 3101 3113 3125 3147 3351", "poses_and_their_eV_above_it_on_the_structures_mesh": [["Hf to 4 Hf and 1 N; C to 1 Hf (×2); O to 1 Hf; N to 1 Hf", 0.0], ["Hf to 4 Hf and 1 N; C to 1 Hf (×2); H to 1 Hf; O to 1 Hf; N to 1 Hf", 0.08], ["O to 1 Hf; N to 1 Hf", 1.1]], "structure_Å": "Hf1 0.00 0.00 2.28; C2 -3.36 -0.83 3.53; H3 -3.25 -1.58 4.33; H4 -4.34 -0.34 3.67; H5 -3.39 -1.36 2.56; C6 -2.26 0.18 3.56; C7 -2.11 1.26 2.63; H8 -2.94 1.62 2.00; C9 -1.04 2.09 3.10; H10 -0.72 3.03 2.63; C11 -0.49 1.48 4.25; H12 0.35 1.85 4.84; C13 -1.24 0.30 4.53; H14 -1.08 -0.38 5.36; C15 5.05 0.26 4.33; H16 5.12 0.32 5.43; H17 5.15 1.29 3.94; H18 5.93 -0.30 3.97; C19 3.78 -0.40 3.89; C20 3.62 -1.13 2.69; H21 4.45 -1.54 2.11; C22 2.23 -1.54 2.56; H23 1.97 -2.53 2.15; C24 1.57 -1.09 3.80; H25 0.78 -1.67 4.28; C26 2.55 -0.39 4.57; H27 2.39 0.02 5.57; C28 -0.94 -3.06 3.03; H29 -1.77 -3.72 2.74; H30 -1.11 -2.72 4.07; H31 0.00 -3.64 3.00; O32 -0.88 -1.95 2.14; N33 1.90 1.59 2.45; H34 1.85 2.61 2.54; H35 2.10 1.20 3.40; H36 2.75 1.34 1.91; Hf(s) -1.13 -2.05 0.00; Hf(s) 1.21 1.87 -0.09; Hf(s) 2.04 -1.28 -0.02; Hf(s) -1.93 1.09 -0.07; N(s) 0.06 -0.11 0.02"}, "run_times": ["a search for a fragment's poses with the learned potential PET-MAD (156 atoms): 2,213 s on 16 vCPUs (Intel Xeon).", "relaxations with a learned potential, and not DFT (156 atoms): 53 s on one shared H100.", "rev-vdW-DF2 relaxation of a slab, 5 runs (120 to 156 atoms): 125 to 4,044 s each on 16 vCPUs (AMD EPYC, Intel Xeon).", "a run of the DFT code that needed more memory, 2 runs (120 to 156 atoms): 345 to 443 s each on 16 vCPUs (AMD EPYC).", "rev-vdW-DF2 single point on a slab, with a search for lower electronic states, 2 runs (120 to 156 atoms): 668 to 1,102 s each on 32 vCPUs (AMD EPYC, Intel Xeon).", "r²SCAN+rVV10 single point on a slab, with a search for lower electronic states, 2 runs (120 to 156 atoms): 950 to 994 s each on 16 vCPUs (Intel Xeon).", "optB88-vdW single point on a slab, with a search for lower electronic states, 2 runs (120 to 156 atoms): 323 to 438 s each on 16 vCPUs (Intel Xeon).", "RPBE single point on a slab, with a search for lower electronic states, 2 runs (120 to 156 atoms): 226 to 784 s each on 16 vCPUs (Intel Xeon).", "rev-vdW-DF2 single point on a slab, with a search for lower electronic states (120 atoms): 122 s on 16 vCPUs (AMD EPYC).", "rev-vdW-DF2 force constants of an adsorbate by finite differences in the DFT code, 6 runs (156 atoms): 2,229 to 6,701 s each on 16 vCPUs (Intel Xeon)."]}